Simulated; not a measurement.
{"formula": "SrMoO4", "space_group": "I4_1/a", "property": "the gap and the moments in HISS, a hybrid with two range separations", "method": {"name": "a middle-range hybrid, starting from the crystal as relaxed in r²SCAN", "program": "dft", "run_in": "HISS", "in_general": "HISS has exact exchange only at middle range (Lucero et al., 2012). Spin–orbit coupling and zero-point motion are left out. Allowing for those, in our tests it usually beat HSE06 in main-group semiconductors above 1.5 eV (tetrahedral ones mostly within 0.3), copper and silver halides, and wide-gap ionic crystals, though there it stays too narrow. Narrower gaps were too wide, and transition-metal oxides' by up to 3 eV. The DFT code gives the levels and the moments, and our own scripts find the band edges among them.", "caveats": ["The authors of HISS fitted its three parameters partly to the band gaps of a small set of solids, and this crystal may have been among them."]}, "notes": ["The DFT code calculated the crystal as relaxed in r²SCAN, with no atom moved, in HISS, which has exact exchange only at middle range, on PBE: at most 36%, where two electrons are 0.8 Å apart, and none where they meet or are far apart."], "structure": {"origin_choice": 2, "cell": {"a": 5.411, "c": 11.987}, "sites": [["Sr", "4a", 0, 0.25, 0.125], ["Mo", "4b", 0, 0.25, 0.625], ["O", "16f", 0.138, 0.0137, 0.7065]], "relaxed_in": "r²SCAN", "starting_structure": "a measured one from the Crystallography Open Database"}, "values": {"band_gap_by_HISS_in_eV": 5.97, "excess_of_the_least_direct_gap_over_the_band_gap_by_HISS_in_eV": 0}, "notes_on_the_results": {"notes": ["Band gap (HISS): 5.97 eV, direct, at Γ. r²SCAN's own gap is 4.16 eV, and direct."]}, "run_times": {"this_calculation": ["HISS single point with band energies (12 atoms, 32 k-points, bands at 3 k-points): 34 s on 16 vCPUs (AMD EPYC)."]}}